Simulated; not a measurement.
{"formula": "Ba2Mg6Zn", "space_group": "C2/m", "property": "plasma frequency and Fermi velocity", "method": {"name": "r²SCAN", "program": "The DFT code and BoltzTraP2 26.3.1", "known_error": "In our tests on 28 metals, its plasma frequencies missed the measured ones by 13% in the median and were mostly too high, most of all in the magnets Fe and FeSn, at 1.7 and 2.6 times the measured."}, "notes": ["BoltzTraP2 interpolated the bands from 12495 irreducible k-points. The sums over the Fermi surface are at 300 K, without spin–orbit coupling. The plasma frequency is Drude's, unscreened. All electrons are taken to have one mean free path λ, which isn't calculated. Correlations that make electrons heavier are left out."], "structure": {"cell": {"a": 10.501, "b": 6.884, "c": 7.401, "beta": 96.03}, "sites": [["Ba", "4i", 0.3387, 0, 0.1082], ["Mg", "4i", 0.1212, 0, 0.6872], ["Mg", "8j", 0.117, 0.2737, 0.3706], ["Zn", "2a", 0, 0, 0]], "relaxed_in": "r²SCAN", "starting_structure": "a calculated one from the Alexandria database"}, "values": {"plasma_frequency_eV": 3.45, "rms_fermi_velocity_1e5_m_per_s": 4.58, "resistivity_times_mean_free_path_1e-16_ohm_m2": 20.4, "lowest_plasma_frequency_eV": 3.29, "highest_plasma_frequency_eV": 3.53, "resistivity_times_mean_free_path_along_best_axis_1e-16_ohm_m2": 19.2, "resistivity_times_mean_free_path_along_worst_axis_1e-16_ohm_m2": 21.9}, "ground_state": {"method": "r²SCAN", "program": "dft", "energy_above_hull_meV_per_atom": 86, "magnetic_order": "none"}, "notes_on_the_results": {"notes": ["The plasma frequency is 3.53 eV along a, 3.52 along b and 3.29 normal to the ab plane, with a root mean square of 3.45. On their own k-mesh, these sums have 0.64 states per eV and atom at the Fermi level.", "The resistivity times λ is 19.2 × 10⁻¹⁶ Ω m² along b, 20.5 at 16° from a and 21.9 at 16° from the normal to the ab plane, with a harmonic mean of 20.4."]}, "run_times": {"this_property": ["r²SCAN single point with band energies, 16 runs (9 atoms, 192 k-points): from 9 s (bands at 86 k-points) to 67 s (bands at 2,183 k-points) on 16 vCPUs, summing to 9.4 min.", "BoltzTraP2, band interpolation and Boltzmann transport, 4 runs (9 atoms): from 3 s (6 bands, 86 irreducible k-points) to 13 s (7 bands, 1,628 irreducible k-points) on 4 vCPUs (AMD EPYC), summing to 25 s.", "BoltzTraP2, band interpolation and Boltzmann transport, 2 runs (9 atoms, 7 bands): 37 s (4,365 irreducible k-points) and 7.4 min (12,495 irreducible k-points) on 32 vCPUs (AMD EPYC).", "Together these used 6.8 vCPU-hours."]}}